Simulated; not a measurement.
{"material": "amorphous SiO₂/largely crystalline HfO₂ with an oxide layer of V, at 10.9×10¹⁴ cations/cm²", "family": "thinner and thicker dipole layers between amorphous silica and largely crystalline hafnia", "design": {"dopant": "V", "codopant": null, "share": 50, "cations": 12}, "added_cations_1e14_per_cm2": {"V": 10.88}, "method": "Learned potentials made this structure. NEP89 quenched the two films, and PET-MAD relaxed them, and then, with every mass set to 25 u, melted the middle of the stack at 5000 K, held it at 3200 K for 4.5 ps, cooled it to 1400 K in 9 ps and then to 100 K, and relaxed it. r²SCAN at 500 eV (PAW, Γ point, dipole correction) then relaxed it for up to 12 steps, towards 0.12 eV/Å. Atoms tagged 0 stayed where the potentials put them, and those tagged 2 moved as one body. The undoped stacks' and crystalline oxides' values were calculated beforehand in the DFT code, with the same PAW files. A threshold shift is the vacuum step of a blank, which is the same stack with a layer of HfO₂, less this stack's. Each film's order is measured by the strongest Bragg peak of its outermost 12 cations, which is 1 in a perfect crystal. With only that many atoms, even a glass has a sizeable peak by chance. They are mostly atoms that are held during the melt, so either film can be less ordered nearer the layer. A cell counts only if a chain of bonds to oxygen joins the silica to the hafnia. By our own rule, a bond is within 1.25 times the sum of two covalent radii, or 3.1 Å for Ag, Cd, Hg, Tl, Pb, Bi and Po. This test wasn't applied to the blank's cells, or to those of the check against measurements. The blank's layer has as many cations as this one. What HSE06 adds to the blank is taken from a blank with eight.", "check_against_measurements": "At this dose the method failed its check. With La, Al and Y, mean shifts from the blank were 0.37 V off, where predicting no shift gives 0.29, though the three came out in the measured order. From the stack with no layer, which wasn't the check's zero, they were 0.20 V off. The measured values were interpolated or scaled from other doses, and the other elements and quantities are unchecked at this one. No measured shift was compared for V.", "limits": "There is no silicon channel, gate metal or fixed charge, and the layer was put at the interface by hand. The potentials have no explicit long-range electrostatics. PET-MAD's energies favour large dipoles more than r²SCAN's do, so it probably exaggerates differences between layers. The slab's free faces can set its gap. The melt's height is fixed by an assumed volume for each oxide, which the added thickness mostly repeats.", "zero_of_the_shifts": "The blank only adds HfO₂ to HfO₂, which should shift nothing, yet its vacuum step lies 0.41 ± 0.05 V from that of the stack with no layer, for an unknown cause. So the zero of these shifts is unsure by about that much, and those from the blank were mostly more negative than the measured ones.", "threshold_shift_of_all_cells_V": {"mean": -0.652, "standard_error": 0.079, "cells": 111, "mean_from_the_stack_with_no_layer": -0.259}, "r2SCAN": {"vacuum_step_hafnia_less_silica_eV": -1.235, "slab_gap_eV": 1.325, "highest_filled_state_shares": {"O": 0.95, "Si": 0.0, "Hf": 0.05, "V": 0.0}, "lowest_empty_state_shares": {"O": 0.28, "Si": 0.0, "Hf": 0.0, "V": 0.72}, "threshold_shift_V": -0.594, "largest_force_left_eV_per_angstrom": 0.113, "dopants": {"V": {"effective_coordination_number": 3.94, "oxygen_bond_angstrom": 1.721, "share_of_its_oxygens_on_Si": 0.21, "share_of_its_oxygens_on_Hf": 0.44}}, "strongest_Bragg_peak_of_the_outermost": {"Hf": 1.0, "Si": 0.39}, "fewest_bonds_to_cut_to_part_the_films": 6, "Si_O_Si_bridges": 43, "oxygens_on_one_Si": 11, "O_O_bonds": 0}, "structure_from_the_learned_potentials": {"cell_angstrom": [10.5, 10.5, 32.0], "elements": "O Si O O O O Si O O O Si O O O Si O O Si O Si O Si O O O Si O Si Si O Si Si O O O O Si O O O O O Si O O O O O Si Si Si Si O O O O O O O O Si O O Si Si Si O O Si O Si O O Hf O Hf Hf Hf Hf O Hf O Hf Hf O O Hf O Hf O Hf O Hf O O Hf O O O Hf O Hf O O O O O O O O O O Hf O O O O O O O O O O O Hf Hf Hf O Hf O O Hf O O O O Hf O Hf O Hf O O O O O O O V O O V V O O O V V O O O V O O O O V O O O O V O O O O O O V O O V O V V O", "tags": "010100001001101001000101011101000010001111011110110101011011111010010011112211221221121212112222111112212221122121222111122212211112121112222121111111111111111111111111111111111111111111", "positions_angstrom": [[2.121, 7.28, 5.367], [6.341, 9.4, 9.859], [10.264, 1.556, 8.102], [0.643, 4.844, 16.095], [2.691, 8.242, 7.857], [8.355, 8.876, 6.922], [4.831, 10.38, 6.251], [0.05, 10.174, 6.141], [7.039, 0.459, 12.72], [6.27, 8.581, 8.49], [0.687, 0.964, 6.878], [2.663, 9.078, 11.552], [1.297, 2.466, 10.138], [10.127, 7.461, 5.738], [2.127, 7.566, 11.487], [0.096, 8.623, 8.154], [5.405, 4.219, 6.517], [6.026, 4.975, 10.061], [1.073, 3.748, 7.707], [0.381, 2.865, 8.861], [3.674, 9.359, 5.672], [8.352, 3.302, 10.459], [3.021, 3.514, 5.844], [7.721, 9.18, 10.735], [0.8, 4.905, 5.383], [5.423, 1.344, 16.214], [6.707, 5.918, 13.279], [5.598, 10.443, 13.352], [0.868, 6.426, 5.951], [6.957, 3.685, 9.705], [1.425, 3.586, 6.132], [3.498, 0.993, 8.474], [4.831, 1.484, 5.777], [4.603, 10.494, 7.843], [6.499, 0.527, 10.04], [6.742, 6.724, 6.76], [9.913, 8.779, 6.692], [4.023, 2.496, 8.076], [3.354, 0.65, 10.027], [2.548, 3.782, 11.982], [9.055, 9.388, 16.852], [8.316, 4.198, 11.84], [6.857, 8.356, 7.004], [4.896, 4.582, 11.15], [3.146, 6.382, 11.945], [9.626, 3.69, 9.514], [7.024, 6.113, 10.702], [1.055, 6.288, 7.57], [3.723, 4.878, 12.215], [7.781, 5.716, 12.097], [1.317, 7.613, 8.46], [10.424, 6.772, 13.392], [0.813, 2.128, 5.729], [0.92, 7.658, 12.544], [2.126, 0.716, 7.621], [4.423, 0.454, 12.376], [2.654, 0.155, 14.911], [6.137, 9.443, 6.008], [8.519, 1.752, 10.832], [1.524, 7.249, 10.01], [3.855, 10.069, 11.133], [0.114, 3.012, 12.609], [0.645, 5.319, 13.616], [5.452, 5.758, 7.13], [7.775, 0.325, 11.178], [3.242, 7.932, 6.339], [4.287, 6.706, 6.524], [4.946, 9.015, 10.576], [4.372, 2.923, 6.532], [5.309, 5.519, 8.737], [1.48, 2.619, 11.73], [9.058, 6.617, 12.554], [4.531, 2.41, 22.073], [9.64, 8.093, 22.558], [2.504, 3.393, 24.612], [4.254, 4.807, 25.098], [6.485, 7.493, 14.414], [9.373, 3.424, 22.352], [4.254, 10.054, 25.111], [6.008, 5.919, 24.817], [5.843, 8.646, 22.482], [9.503, 3.389, 24.616], [0.754, 4.804, 25.098], [3.884, 0.668, 21.407], [2.617, 3.907, 20.475], [2.504, 0.667, 24.815], [7.902, 0.5, 21.366], [4.253, 8.68, 26.583], [6.194, 6.381, 17.42], [7.75, 3.432, 26.57], [0.677, 0.25, 21.157], [6.509, 8.001, 20.509], [9.505, 2.138, 26.2], [2.503, 8.641, 24.628], [4.25, 3.435, 26.568], [0.755, 10.053, 25.111], [0.842, 1.932, 19.787], [0.701, 4.171, 22.817], [9.898, 7.002, 17.529], [2.473, 8.187, 22.459], [7.572, 9.935, 22.982], [7.756, 4.805, 25.101], [0.753, 6.239, 26.628], [6.376, 5.24, 21.116], [4.254, 0.996, 26.628], [6.001, 3.395, 24.614], [6.001, 8.642, 24.628], [2.102, 1.558, 22.086], [7.87, 4.551, 23.058], [0.754, 0.995, 26.629], [0.757, 3.433, 26.568], [6.716, 8.249, 17.846], [2.504, 7.386, 26.207], [4.274, 9.982, 23.013], [7.759, 6.239, 26.631], [9.504, 0.662, 24.82], [6.006, 0.667, 24.817], [2.172, 6.635, 17.874], [2.7, 6.998, 20.585], [4.197, 4.671, 23.027], [0.726, 9.685, 22.978], [9.505, 5.917, 24.813], [9.502, 8.638, 24.626], [4.254, 6.24, 26.627], [5.999, 3.78, 22.473], [7.752, 10.052, 25.113], [6.004, 2.143, 26.198], [5.895, 4.645, 16.205], [2.622, 3.491, 22.465], [9.682, 1.483, 21.91], [5.508, 8.852, 13.406], [2.505, 2.143, 26.197], [7.305, 2.316, 21.899], [2.503, 5.919, 24.812], [8.493, 1.307, 14.834], [4.326, 7.458, 22.589], [5.846, 9.584, 18.871], [7.754, 0.994, 26.633], [9.506, 7.385, 26.207], [0.754, 8.68, 26.583], [6.006, 7.388, 26.209], [5.8, 10.377, 20.897], [7.749, 8.679, 26.584], [5.246, 7.148, 15.826], [10.301, 7.417, 14.872], [9.131, 3.706, 14.892], [4.248, 4.615, 13.737], [1.215, 2.519, 14.9], [2.288, 2.654, 19.361], [3.242, 4.989, 16.253], [7.719, 5.833, 18.874], [0.167, 3.759, 14.211], [7.425, 6.603, 21.04], [3.509, 1.471, 19.518], [9.533, 1.478, 17.199], [7.873, 0.158, 19.203], [4.44, 4.226, 15.476], [1.465, 0.866, 14.181], [1.856, 1.213, 12.474], [9.027, 3.844, 20.332], [0.125, 10.162, 18.989], [8.872, 10.359, 13.79], [7.836, 6.742, 15.935], [2.177, 3.359, 17.771], [8.71, 3.805, 17.525], [4.029, 8.721, 18.92], [9.069, 4.72, 18.889], [9.126, 6.641, 20.972], [0.332, 4.964, 18.738], [4.702, 6.099, 18.761], [4.319, 2.497, 15.908], [1.532, 5.0, 17.437], [9.269, 10.392, 12.172], [0.818, 7.119, 22.634], [5.621, 0.54, 14.844], [9.456, 9.522, 21.154], [0.048, 10.342, 14.425], [2.431, 9.678, 21.025], [3.361, 7.136, 19.081], [7.512, 7.312, 22.688], [6.844, 2.191, 16.54], [8.478, 2.422, 16.158], [5.303, 0.412, 17.495], [9.253, 7.675, 16.263], [9.283, 10.498, 18.133], [8.088, 8.953, 14.318]]}, "structure_after_r2SCAN": {"cell_angstrom": [10.5, 10.5, 32.0], "elements": "O Si O O O O Si O O O Si O O O Si O O Si O Si O Si O O O Si O Si Si O Si Si O O O O Si O O O O O Si O O O O O Si Si Si Si O O O O O O O O Si O O Si Si Si O O Si O Si O O Hf O Hf Hf Hf Hf O Hf O Hf Hf O O Hf O Hf O Hf O Hf O O Hf O O O Hf O Hf O O O O O O O O O O Hf O O O O O O O O O O O Hf Hf Hf O Hf O O Hf O O O O Hf O Hf O Hf O O O O O O O V O O V V O O O V V O O O V O O O O V O O O O V O O O O O O V O O V O V V O", "tags": "010100001001101001000101011101000010001111011110110101011011111010010011112211221221121212112222111112212221122121222111122212211112121112222121111111111111111111111111111111111111111111", "positions_angstrom": [[2.121, 7.28, 5.367], [6.359, 9.423, 9.842], [10.264, 1.556, 8.102], [0.486, 4.907, 15.988], [2.691, 8.242, 7.857], [8.355, 8.876, 6.922], [4.831, 10.38, 6.251], [0.05, 10.174, 6.141], [7.074, 0.499, 12.679], [6.27, 8.581, 8.49], [0.687, 0.964, 6.878], [2.677, 9.107, 11.563], [1.282, 2.458, 10.143], [10.127, 7.461, 5.738], [2.122, 7.605, 11.482], [0.096, 8.623, 8.154], [5.405, 4.219, 6.517], [6.027, 4.993, 10.062], [1.073, 3.748, 7.707], [0.381, 2.865, 8.861], [3.674, 9.359, 5.672], [8.371, 3.332, 10.437], [3.021, 3.514, 5.844], [7.746, 9.209, 10.708], [0.8, 4.905, 5.383], [5.311, 1.375, 16.125], [6.725, 5.882, 13.282], [5.638, 10.467, 13.298], [0.868, 6.426, 5.951], [6.965, 3.712, 9.706], [1.425, 3.586, 6.132], [3.498, 0.993, 8.474], [4.831, 1.484, 5.777], [4.603, 10.494, 7.843], [6.521, 0.549, 10.004], [6.742, 6.724, 6.76], [9.913, 8.779, 6.692], [4.023, 2.496, 8.076], [3.348, 0.664, 10.024], [2.539, 3.837, 11.928], [8.74, 9.49, 16.769], [8.356, 4.232, 11.814], [6.857, 8.356, 7.004], [4.904, 4.606, 11.159], [3.149, 6.43, 11.935], [9.636, 3.721, 9.49], [7.016, 6.136, 10.7], [1.055, 6.288, 7.57], [3.708, 4.925, 12.189], [7.788, 5.731, 12.081], [1.317, 7.613, 8.46], [10.403, 6.816, 13.364], [0.813, 2.128, 5.729], [0.906, 7.706, 12.527], [2.126, 0.716, 7.621], [4.455, 0.484, 12.342], [2.694, 0.234, 14.919], [6.137, 9.443, 6.008], [8.538, 1.781, 10.793], [1.521, 7.272, 10.013], [3.865, 10.088, 11.12], [0.125, 3.02, 12.606], [0.598, 5.345, 13.539], [5.452, 5.758, 7.13], [7.806, 0.354, 11.137], [3.242, 7.932, 6.339], [4.287, 6.706, 6.524], [4.962, 9.046, 10.56], [4.372, 2.923, 6.532], [5.309, 5.519, 8.737], [1.486, 2.654, 11.725], [9.027, 6.681, 12.536], [4.125, 2.394, 22.054], [9.267, 8.101, 22.535], [2.072, 3.385, 24.573], [3.823, 4.799, 25.059], [6.502, 7.498, 14.357], [8.953, 3.426, 22.333], [3.822, 10.047, 25.072], [5.577, 5.911, 24.778], [5.438, 8.658, 22.462], [9.071, 3.382, 24.577], [0.322, 4.797, 25.059], [3.485, 0.667, 21.362], [2.212, 3.891, 20.435], [2.072, 0.659, 24.776], [7.517, 0.514, 21.342], [3.821, 8.673, 26.544], [6.035, 6.491, 17.384], [7.318, 3.424, 26.532], [0.275, 0.237, 21.116], [6.14, 7.951, 20.53], [9.073, 2.131, 26.161], [2.072, 8.633, 24.589], [3.819, 3.427, 26.53], [0.323, 10.045, 25.072], [0.526, 1.86, 19.674], [0.284, 4.16, 22.785], [9.867, 7.276, 17.521], [2.104, 8.209, 22.425], [7.16, 9.943, 22.946], [7.324, 4.797, 25.062], [0.322, 6.231, 26.59], [5.999, 5.188, 21.004], [3.823, 0.988, 26.589], [5.569, 3.387, 24.575], [5.57, 8.635, 24.589], [1.707, 1.548, 22.028], [7.448, 4.582, 23.0], [0.323, 0.987, 26.591], [0.325, 3.426, 26.53], [6.463, 8.345, 17.878], [2.073, 7.378, 26.168], [3.843, 9.968, 22.959], [7.328, 6.231, 26.592], [9.072, 0.654, 24.781], [5.574, 0.66, 24.778], [1.95, 6.662, 17.778], [2.458, 7.03, 20.486], [3.774, 4.665, 22.977], [0.32, 9.681, 22.934], [9.074, 5.909, 24.774], [9.07, 8.631, 24.587], [3.822, 6.232, 26.588], [5.576, 3.784, 22.421], [7.321, 10.045, 25.074], [5.573, 2.135, 26.159], [5.779, 4.702, 16.215], [2.202, 3.476, 22.438], [9.302, 1.5, 21.844], [5.572, 8.875, 13.339], [2.073, 2.136, 26.158], [6.928, 2.336, 21.872], [2.071, 5.912, 24.774], [8.434, 1.323, 14.809], [3.939, 7.452, 22.571], [5.518, 9.68, 18.824], [7.323, 0.986, 26.594], [9.074, 7.378, 26.168], [0.323, 8.673, 26.544], [5.574, 7.38, 26.17], [5.429, 10.379, 20.855], [7.318, 8.671, 26.546], [5.189, 7.196, 15.711], [10.269, 7.448, 14.844], [9.068, 3.692, 14.808], [4.192, 4.687, 13.728], [1.22, 2.586, 14.902], [1.965, 2.629, 19.317], [3.1, 4.981, 16.26], [7.566, 5.836, 18.732], [0.122, 3.804, 14.203], [7.024, 6.58, 21.146], [3.228, 1.485, 19.464], [9.379, 1.497, 17.22], [7.55, 0.229, 19.166], [4.34, 4.29, 15.459], [1.497, 0.948, 14.193], [1.915, 1.273, 12.494], [8.763, 3.864, 20.283], [-0.238, 10.078, 18.978], [8.908, 10.404, 13.762], [7.766, 6.861, 15.974], [1.896, 3.385, 17.738], [8.549, 3.808, 17.386], [3.704, 8.822, 18.845], [8.854, 4.709, 18.823], [8.714, 6.67, 20.985], [0.053, 5.067, 18.625], [4.483, 6.197, 18.666], [4.242, 2.544, 15.783], [1.353, 5.04, 17.352], [9.306, 10.438, 12.145], [0.45, 7.135, 22.549], [5.61, 0.558, 14.789], [9.044, 9.526, 21.134], [0.068, 10.425, 14.426], [2.034, 9.678, 20.968], [3.126, 7.203, 18.996], [7.084, 7.288, 22.753], [6.737, 2.171, 16.509], [8.37, 2.449, 16.143], [5.067, 0.47, 17.406], [9.197, 7.808, 16.206], [8.963, 10.523, 18.11], [8.137, 8.974, 14.243]]}, "notes_on_the_results": {"note": "This is one small cell. Its step scatters from cell to cell by 0.6 to 1.2 V, depending on the layer, so only the mean of many is a prediction. A state's shares are as the DFT code divides it among the atoms, and another division would give other shares. In 27 of the 111 cells in the mean, cutting 3 bonds or fewer would part the two films. The other 84 have a mean shift of −0.61 ± 0.08 V."}, "run_times": ["melt and quench of 2 cells with the learned potential PET-MAD, 64 runs (186 atoms): 2,496 to 8,073 s each on 4 vCPUs (AMD EPYC, Intel Xeon).", "r²SCAN relaxation, 127 runs (186 atoms): 136 to 1,476 s each on 16 vCPUs (AMD EPYC, Intel Xeon).", "HSE06 single point, 4 runs (186 atoms): 783 to 1,793 s each on 16 vCPUs (AMD EPYC, Intel Xeon)."]}